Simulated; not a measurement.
{"formula": "LaYRuCu", "space_group": "F-43m", "property": "plasma frequency and Fermi velocity", "method": {"name": "r²SCAN", "program": "The DFT code and BoltzTraP2 26.3.1", "known_error": "In our tests on 28 metals, its plasma frequencies missed the measured ones by 13% in the median and were mostly too high, most of all in the magnets Fe and FeSn, at 1.7 and 2.6 times the measured."}, "notes": ["BoltzTraP2 interpolated the bands from 84 irreducible k-points. The sums over the Fermi surface are at 300 K, without spin–orbit coupling. The plasma frequency is Drude's, unscreened. All electrons are taken to have one mean free path λ, which isn't calculated. Correlations that make electrons heavier are left out."], "values": {"plasma_frequency_eV": 4.7, "rms_fermi_velocity_1e5_m_per_s": 5.25, "resistivity_times_mean_free_path_1e-16_ohm_m2": 12.2}, "structure": {"cell": {"a": 7.016}, "sites": [["La", "4a", 0, 0, 0], ["Y", "4b", 0.5, 0.5, 0.5], ["Ru", "4c", 0.25, 0.25, 0.25], ["Cu", "4d", 0.75, 0.75, 0.75]], "relaxed_in": "r²SCAN", "starting_structure": "a calculated one from the Alexandria database"}, "ground_state": {"method": "r²SCAN", "program": "dft", "energy_above_hull_meV_per_atom": 94, "magnetic_order": "none"}, "notes_on_the_results": {"notes": ["On their own k-mesh, these sums have 0.66 states per eV and atom at the Fermi level."]}, "run_times": {"this_property": ["r²SCAN single point with band energies, 3 runs (4 atoms, 8×8×8 k-mesh): from 7 s (bands at 45 k-points) to 17 s (bands at 320 k-points) on 4 vCPUs (AMD EPYC), summing to 33 s.", "BoltzTraP2, band interpolation and Boltzmann transport, 2 runs (4 atoms): 9 s (2 bands, 84 irreducible k-points) and 10 s (3 bands, 45 irreducible k-points) on 4 vCPUs (AMD EPYC).", "Together these used 3.5 vCPU-minutes."]}}